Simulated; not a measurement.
{"material": "amorphous SiO₂/largely crystalline HfO₂ with an oxide layer of 75% Ca and 25% P", "family": "dipole layers between amorphous silica and largely crystalline hafnia", "design": {"dopant": "P", "codopant": "Ca", "share": 75}, "added_cations_1e14_per_cm2": {"Ca": 5.44, "P": 1.81}, "method": "Learned potentials made this structure. NEP89 quenched the two films, and PET-MAD relaxed them, and then, with every mass set to 25 u, melted the middle of the stack at 5000 K, held it at 3200 K for 4.5 ps, cooled it to 1400 K in 9 ps and then to 100 K, and relaxed it. r²SCAN at 500 eV (PAW, Γ point, dipole correction) then relaxed it for up to 12 steps, towards 0.12 eV/Å. Atoms tagged 0 stayed where the potentials put them, and those tagged 2 moved as one body. The undoped stacks' and crystalline oxides' values were calculated beforehand in the DFT code, with the same PAW files. A threshold shift is the vacuum step of a blank, which is the same stack with a layer of HfO₂, less this stack's. In trials with P alone, no chain of bonds joined the silica to the hafnia in 3 of 16 cells. The shift of such a cell is that of two separate faces with the oxide between them, and not of a bonded gate stack.", "check_against_measurements": "This method missed its check: for six elements, differences between mean shifts were 0.32 V off, where 0.25 was allowed and predicting no change gives 0.44. That supports a large change's direction, and not its size. The other quantities are unchecked. No measured shift was compared for Ca. No measured shift was compared for P.", "limits": "There is no silicon channel, gate metal or fixed charge, and the layer was put at the interface by hand. The potentials have no explicit long-range electrostatics. PET-MAD's energies favour large dipoles more than r²SCAN's do, so it probably exaggerates differences between layers. The slab's free faces can set its gap. The melt's height is fixed by an assumed volume for each oxide, which the added thickness mostly repeats.", "note": "This is one small glass. Its step scatters from glass to glass by 0.6 to 1.2 V, depending on the layer, so only the mean of many is a prediction. A state's shares are as the DFT code divides it among the atoms, and another division would give other shares.", "zero_of_the_shifts": "The blank only adds HfO₂ to HfO₂, which should shift nothing, yet its vacuum step lies 0.26 ± 0.05 V from that of the stack with no layer, for an unknown cause. So the zero of these shifts is unsure by about that much, and those from the blank were mostly more negative than the measured ones.", "threshold_shift_of_all_cells_V": {"mean": -0.69, "standard_error": 0.088, "cells": 128, "mean_from_the_stack_with_no_layer": -0.425}, "r2SCAN": {"vacuum_step_hafnia_less_silica_eV": -1.079, "slab_gap_eV": 4.589, "highest_filled_state_shares": {"O": 0.95, "Si": 0.0, "Hf": 0.04, "Ca": 0.0, "P": 0.0}, "lowest_empty_state_shares": {"O": 0.4, "Si": 0.0, "Hf": 0.6, "Ca": 0.0, "P": 0.0}, "threshold_shift_V": 0.103, "largest_force_left_eV_per_angstrom": 0.943, "dopants": {"Ca": {"effective_coordination_number": 4.72, "oxygen_bond_angstrom": 2.32, "share_of_its_oxygens_on_Si": 0.61, "share_of_its_oxygens_on_Hf": 0.39}, "P": {"effective_coordination_number": 3.94, "oxygen_bond_angstrom": 1.547, "share_of_its_oxygens_on_Si": 0.12, "share_of_its_oxygens_on_Hf": 0.62}}, "Si_O_Si_bridges": 42, "oxygens_on_one_Si": 12, "O_O_bonds": 0}, "structure_from_the_learned_potentials": {"cell_angstrom": [10.5, 10.5, 29.0], "elements": "O O O O O O Si O Si Si Si O O O O O Si Si Si O O O O O O Si Si Si O O O Si O O O O Si O O O O Si O O O O Si Si O O Si Si O O Si O O O O O Si Si Si Si O O O Si O O O Si O O Hf O O Hf O Hf O O O Hf O Hf O O O O Hf O Hf Hf Hf Hf O O O O O O Hf O O O Hf O Hf O O O O Hf O O Hf Hf O O O Hf O O Hf O Hf O O O Hf Hf O O O Hf Hf O O O O Hf O O Ca Ca O O P O O O Ca Ca Ca O O O Ca P O O O", "tags": "1011100110110100010100100110001000010111100100001000111100111110010101012111221222212211122121112112112221111211222212122112211221112212211122211111111111111111111", "positions_angstrom": [[7.963, 2.638, 9.742], [5.072, 6.774, 6.432], [5.947, 4.311, 9.206], [7.518, 4.461, 11.38], [2.566, 8.567, 11.022], [7.881, 7.636, 6.095], [1.552, 8.604, 6.438], [6.223, 8.741, 10.764], [4.614, 5.185, 9.511], [4.148, 9.952, 6.27], [7.194, 9.918, 11.31], [5.162, 6.598, 10.057], [2.979, 3.093, 6.34], [0.882, 3.045, 17.834], [3.766, 5.393, 8.162], [9.77, 1.144, 8.527], [4.413, 2.364, 6.571], [4.812, 1.308, 11.508], [8.202, 1.289, 8.931], [3.681, 4.539, 10.666], [1.189, 4.68, 7.921], [5.832, 3.13, 6.263], [1.33, 10.182, 12.746], [2.469, 7.542, 7.302], [9.342, 5.638, 5.374], [1.704, 7.157, 11.07], [0.236, 2.936, 16.286], [9.357, 4.074, 5.821], [6.7, 7.83, 8.287], [0.802, 9.751, 7.301], [1.367, 6.495, 9.679], [0.252, 5.694, 8.782], [4.373, 0.968, 5.723], [9.897, 6.681, 7.782], [2.63, 5.498, 5.839], [7.888, 6.807, 10.412], [3.447, 0.871, 8.724], [5.624, 2.623, 11.061], [0.6, 10.075, 10.021], [3.971, 1.547, 12.83], [2.464, 6.275, 12.199], [7.42, 2.819, 6.543], [1.883, 1.278, 8.541], [4.084, 4.554, 13.359], [0.444, 3.66, 5.733], [4.423, 2.023, 8.159], [1.805, 4.212, 6.464], [0.62, 0.262, 8.54], [8.281, 9.513, 12.374], [3.784, 10.035, 7.863], [9.432, 7.019, 6.242], [6.34, 7.835, 6.709], [1.728, 3.796, 12.367], [9.745, 5.059, 9.883], [6.518, 7.466, 9.856], [5.93, 5.882, 14.527], [8.34, 2.939, 5.135], [7.462, 1.465, 7.476], [6.052, 0.363, 12.049], [3.875, 0.723, 10.294], [3.025, 4.68, 12.145], [8.698, 5.547, 11.064], [5.059, 4.445, 14.672], [3.541, 6.37, 6.887], [8.438, 3.956, 7.219], [7.721, 0.094, 9.892], [2.795, 9.296, 5.565], [6.758, 3.489, 10.352], [5.598, 9.187, 6.145], [0.391, 7.972, 11.696], [0.24, 7.899, 5.698], [1.163, 9.436, 11.368], [7.767, 3.115, 21.847], [3.637, 3.055, 18.217], [2.672, 6.654, 19.7], [8.97, 8.418, 20.24], [7.766, 10.116, 21.848], [3.928, 1.362, 22.344], [0.984, 6.856, 14.665], [1.263, 6.611, 23.439], [7.811, 1.364, 23.804], [10.295, 6.613, 22.046], [10.294, 3.112, 22.048], [7.427, 3.166, 19.734], [2.558, 4.861, 23.816], [1.263, 3.111, 23.44], [8.732, 10.147, 18.247], [6.042, 3.159, 14.697], [5.524, 0.349, 16.759], [7.81, 4.863, 23.802], [6.518, 3.11, 23.434], [3.957, 6.544, 18.208], [9.18, 4.862, 22.332], [2.289, 3.165, 19.717], [4.857, 4.781, 18.011], [7.485, 9.995, 19.805], [0.117, 1.361, 23.86], [1.199, 4.966, 19.598], [8.846, 1.388, 20.21], [5.371, 1.36, 23.865], [8.848, 3.232, 18.371], [6.178, 2.998, 18.018], [1.264, 10.11, 23.44], [0.116, 4.862, 23.862], [2.517, 6.615, 21.858], [8.921, 4.888, 20.196], [10.13, 4.933, 18.349], [1.2, 8.093, 19.48], [4.838, 1.393, 18.394], [10.293, 10.111, 22.049], [1.115, 6.204, 17.206], [3.567, 8.421, 20.29], [5.041, 10.111, 22.052], [6.517, 6.61, 23.433], [2.558, 1.364, 23.817], [5.37, 8.36, 23.865], [4.404, 9.112, 16.6], [9.181, 1.362, 22.332], [3.648, 1.319, 20.176], [2.516, 3.116, 21.857], [7.768, 6.615, 21.847], [7.597, 6.649, 19.749], [6.528, 8.311, 19.395], [2.558, 8.364, 23.814], [3.93, 8.361, 22.343], [0.776, 10.223, 18.311], [10.07, 8.562, 18.404], [5.37, 4.861, 23.865], [7.81, 8.363, 23.802], [1.117, 1.515, 19.94], [2.299, 10.07, 19.726], [10.074, 1.336, 18.557], [0.116, 8.36, 23.862], [5.042, 3.111, 22.052], [6.718, 5.531, 16.877], [6.518, 10.11, 23.434], [9.181, 8.361, 22.332], [6.403, 5.025, 19.546], [3.534, 10.189, 18.142], [8.046, 6.988, 15.221], [5.042, 6.61, 22.051], [3.928, 4.861, 22.344], [2.516, 10.117, 21.858], [3.692, 4.797, 20.191], [5.501, 0.922, 14.419], [0.331, 4.816, 13.916], [4.106, 9.683, 14.783], [9.063, 6.676, 18.295], [1.187, 7.302, 16.138], [6.338, 1.176, 19.728], [9.839, 4.329, 16.207], [2.567, 8.014, 16.122], [9.239, 7.877, 13.485], [1.88, 1.769, 13.296], [2.734, 8.38, 13.724], [5.861, 7.782, 16.196], [4.287, 4.569, 16.075], [1.161, 2.912, 15.008], [7.691, 3.303, 16.33], [6.699, 6.578, 15.724], [9.73, 1.676, 16.472], [9.428, 5.828, 12.456], [0.062, 8.32, 16.418]]}, "structure_after_r2SCAN": {"cell_angstrom": [10.5, 10.5, 29.0], "elements": "O O O O O O Si O Si Si Si O O O O O Si Si Si O O O O O O Si Si Si O O O Si O O O O Si O O O O Si O O O O Si Si O O Si Si O O Si O O O O O Si Si Si Si O O O Si O O O Si O O Hf O O Hf O Hf O O O Hf O Hf O O O O Hf O Hf Hf Hf Hf O O O O O O Hf O O O Hf O Hf O O O O Hf O O Hf Hf O O O Hf O O Hf O Hf O O O Hf Hf O O O Hf Hf O O O O Hf O O Ca Ca O O P O O O Ca Ca Ca O O O Ca P O O O", "tags": "1011100110110100010100100110001000010111100100001000111100111110010101012111221222212211122121112112112221111211222212122112211221112212211122211111111111111111111", "positions_angstrom": [[7.966, 2.627, 9.758], [5.072, 6.774, 6.432], [5.955, 4.277, 9.18], [7.489, 4.457, 11.368], [2.527, 8.503, 11.213], [7.881, 7.636, 6.095], [1.552, 8.604, 6.438], [6.252, 8.714, 10.78], [4.629, 5.159, 9.477], [4.148, 9.952, 6.27], [7.191, 9.938, 11.279], [5.165, 6.556, 10.073], [2.979, 3.093, 6.34], [0.184, 3.548, 17.448], [3.766, 5.393, 8.162], [9.77, 1.144, 8.527], [4.413, 2.364, 6.571], [4.79, 1.284, 11.506], [8.202, 1.289, 8.931], [3.595, 4.451, 10.481], [1.189, 4.68, 7.921], [5.832, 3.13, 6.263], [1.262, 10.206, 12.775], [2.469, 7.542, 7.302], [9.342, 5.638, 5.374], [1.567, 7.164, 11.054], [-0.313, 3.454, 15.866], [9.357, 4.074, 5.821], [6.7, 7.83, 8.287], [0.802, 9.751, 7.301], [1.33, 6.609, 9.589], [0.252, 5.694, 8.782], [4.373, 0.968, 5.723], [9.897, 6.681, 7.782], [2.63, 5.498, 5.839], [7.885, 6.777, 10.312], [3.447, 0.871, 8.724], [5.604, 2.604, 11.061], [0.672, 10.048, 9.998], [3.936, 1.471, 12.819], [2.076, 6.019, 12.073], [7.42, 2.819, 6.543], [1.883, 1.278, 8.541], [3.956, 4.611, 13.048], [0.444, 3.66, 5.733], [4.423, 2.023, 8.159], [1.805, 4.212, 6.464], [0.62, 0.262, 8.54], [8.333, 9.622, 12.297], [3.784, 10.035, 7.863], [9.432, 7.019, 6.242], [6.34, 7.835, 6.709], [1.671, 3.511, 12.166], [9.778, 5.051, 9.914], [6.501, 7.45, 9.846], [5.894, 5.769, 14.364], [8.34, 2.939, 5.135], [7.462, 1.465, 7.476], [6.034, 0.342, 12.038], [3.89, 0.686, 10.278], [2.843, 4.521, 11.892], [8.657, 5.552, 11.032], [4.679, 4.585, 14.472], [3.541, 6.37, 6.887], [8.438, 3.956, 7.219], [7.677, 0.09, 9.845], [2.795, 9.296, 5.565], [6.741, 3.466, 10.351], [5.598, 9.187, 6.145], [0.248, 8.007, 11.595], [0.24, 7.899, 5.698], [1.11, 9.437, 11.41], [6.896, 3.693, 21.238], [2.897, 3.604, 17.708], [1.818, 7.222, 19.083], [7.993, 8.987, 19.578], [6.896, 10.694, 21.239], [3.057, 1.939, 21.736], [0.903, 7.099, 14.511], [0.392, 7.188, 22.831], [6.94, 1.941, 23.196], [9.424, 7.19, 21.437], [9.423, 3.69, 21.439], [6.668, 3.707, 19.187], [1.687, 5.439, 23.207], [0.392, 3.688, 22.831], [8.008, 10.698, 17.618], [5.472, 3.207, 14.697], [5.321, 0.485, 17.188], [6.939, 5.441, 23.194], [5.647, 3.688, 22.826], [3.4, 7.232, 17.748], [8.31, 5.44, 21.723], [1.488, 3.663, 19.156], [4.131, 5.311, 17.689], [6.576, 10.596, 19.024], [-0.754, 1.939, 23.252], [0.371, 5.453, 19.266], [8.004, 1.918, 19.578], [4.5, 1.938, 23.257], [8.153, 3.803, 17.837], [5.456, 3.559, 17.522], [0.393, 10.688, 22.832], [-0.755, 5.44, 23.253], [1.646, 7.192, 21.25], [8.096, 5.479, 19.603], [9.438, 5.466, 17.918], [0.328, 8.73, 19.056], [4.118, 1.961, 18.028], [9.422, 10.688, 21.44], [0.731, 6.757, 17.114], [2.756, 8.978, 19.64], [4.17, 10.689, 21.444], [5.646, 7.188, 22.825], [1.687, 1.942, 23.208], [4.499, 8.938, 23.256], [4.0, 9.296, 16.905], [8.31, 1.939, 21.724], [2.808, 1.936, 19.634], [1.645, 3.693, 21.248], [6.897, 7.193, 21.238], [6.809, 7.172, 19.072], [5.65, 8.799, 18.51], [1.687, 8.941, 23.205], [3.059, 8.938, 21.734], [0.024, 10.77, 17.652], [9.29, 9.116, 17.835], [4.499, 5.439, 23.256], [6.939, 8.94, 23.193], [0.291, 1.984, 19.428], [1.449, 10.64, 19.144], [9.297, 1.862, 18.016], [-0.755, 8.938, 23.253], [4.17, 3.689, 21.444], [6.135, 6.253, 16.801], [5.647, 10.688, 22.826], [8.31, 8.939, 21.723], [5.578, 5.531, 19.198], [2.828, 10.817, 17.692], [7.424, 7.618, 15.012], [4.171, 7.188, 21.442], [3.057, 5.438, 21.735], [1.645, 10.695, 21.249], [2.87, 5.406, 19.53], [5.461, 0.954, 14.476], [0.477, 5.05, 13.563], [3.784, 10.242, 15.14], [8.434, 7.214, 17.758], [0.825, 7.741, 15.9], [5.502, 1.866, 19.457], [9.46, 4.926, 15.72], [2.05, 8.637, 16.059], [9.09, 7.969, 13.466], [1.868, 1.726, 13.498], [2.889, 8.741, 13.864], [4.928, 7.966, 15.372], [3.769, 5.097, 15.67], [0.794, 3.193, 14.795], [7.246, 4.019, 15.796], [6.132, 6.977, 15.401], [9.036, 2.308, 15.931], [9.313, 5.904, 12.432], [-0.47, 8.593, 15.917]]}, "run_times": ["melt and quench of 2 cells with the learned potential PET-MAD, 64 runs (163 atoms): 2,156 to 5,299 s each on 4 vCPUs (AMD EPYC, Intel Xeon).", "r²SCAN relaxation, 128 runs (163 atoms): 114 to 1,486 s each on 16 vCPUs (AMD EPYC, Intel Xeon).", "HSE06 single point, 4 runs (163 atoms): 415 to 686 s each on 16 vCPUs (AMD EPYC, Intel Xeon)."]}